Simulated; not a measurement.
{"formula": "CrMnB3", "space_group": "Cmcm", "property": "altermagnetism and spin splitting", "method": {"name": "r²SCAN", "program": "dft", "known_error": "Its classing of a given order agreed with a second analysis for all 137 antiferromagnets in our tests, so it is as sure as the calculated order and structure."}, "notes": ["The remaining notes are on the crystal's structure and ground state.", "r²SCAN can give a metal moments that are too large, or that the real one lacks, and can choose the wrong order."], "caution": "The crystal's structure or ground state is in some doubt; see the notes after the results.", "values": {"is_altermagnet": false, "largest_spin_moment_within_a_sphere_μB": 2.33}, "structure": {"cell": {"a": 3.05, "b": 17.763, "c": 2.958}, "sites": [["Cr", "4c", 0, 0.0718, 0.25], ["Mn", "4c", 0, 0.7957, 0.25], ["B", "4c", 0, 0.3805, 0.25], ["B", "4c", 0, 0.4759, 0.25], ["B", "4c", 0, 0.6725, 0.25]], "relaxed_in": "r²SCAN", "starting_structure": "a calculated one from the Open Quantum Materials Database"}, "ground_state": {"method": "r²SCAN", "program": "dft", "energy_above_hull_meV_per_atom": 0, "magnetic_order": "antiferromagnetic", "kind_of_order_is_decided_in_this_method": false}, "notes_on_the_results": {"notes": ["In the calculated order, spins are parallel out to 2.67 Å, and opposed in all of the Cr–Mn pairs at 2.78 Å and in half of the Cr–Cr pairs at 2.95 Å. The real crystal's pattern can be another.", "It isn't an altermagnet, since a translation takes one spin's atoms to the other's, which makes the two spins' bands the same at every k-point. None of the orders that were searched is one.", "The remaining notes are on the crystal's structure and ground state.", "The magnetic order is undecided, since the lowest states are too close to rank with confidence."]}}